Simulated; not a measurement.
{"formula": "Cs2K2CdAs2", "space_group": "R-3m", "property": "electric field gradients and quadrupole couplings", "method": {"name": "r²SCAN+rVV10", "program": "dft", "known_error": "In our tests on 74 crystals, 83 quadrupole couplings of various elements lay typically 10% from the measured ones, and within 25% four times in five, though small ones can be far off."}, "notes": ["The gradients are for atoms at rest. Vzz is the tensor's principal value of largest size. A coupling is the size of eQVzz/h, for the isotope's tabulated quadrupole moment Q (Stone, IAEA, INDC(NDS)-0833, 2021)."], "caution": "The crystal's structure or ground state is in some doubt; see the notes after the results.", "values": {"sites": {"Cs": {"Vzz_1e21_V_per_m2": -0.52, "asymmetry": 0.0, "isotope": "133Cs", "quadrupole_coupling_size_MHz": 0.043, "highest_NQR_line_MHz": 0.009}, "K": {"Vzz_1e21_V_per_m2": 3.1, "asymmetry": 0.0, "isotope": "39K", "quadrupole_coupling_size_MHz": 4.52, "highest_NQR_line_MHz": 2.26}, "Cd": {"Vzz_1e21_V_per_m2": -29.9, "asymmetry": 0.0}, "As": {"Vzz_1e21_V_per_m2": 10.1, "asymmetry": 0.0, "Vzz_axis": "along c (towards a neighbouring Cd)", "isotope": "75As", "quadrupole_coupling_size_MHz": 76.1, "highest_NQR_line_MHz": 38.1}}}, "structure": {"cell": {"a": 5.871, "c": 29.891}, "sites": [["Cs", "6c", 0, 0, 0.2054], ["K", "6c", 0, 0, 0.3847], ["Cd", "3a", 0, 0, 0], ["As", "6c", 0, 0, 0.0827]], "relaxed_in": "r²SCAN+rVV10", "starting_structure": "a calculated one, made by putting other elements into a structure from the Materials Project or the Crystallography Open Database and relaxing it with the learned potential PET-OMat"}, "ground_state": {"method": "r²SCAN+rVV10", "program": "dft", "energy_above_hull_meV_per_atom": 9, "magnetic_order": "none"}, "notes_on_the_results": {"notes": ["By Löwdin's projections, As's p orbital along the axis of Vzz holds 1.33 electrons, and the two across it 1.51 each on average. These counts move charge from anions to cations, so they compare only between sites with like neighbours, and to about 0.03 electron. In our tests an imbalance of under 0.2 electron followed the gradient poorly.", "The remaining notes are on the crystal's structure and ground state.", "At its size, the gap in r²SCAN+rVV10 is typically 20 to 40% too narrow, by our tests, and can be under half the real one."]}, "run_times": {"this_property": ["r²SCAN+rVV10 single point with electric field gradients (7 atoms, 196 k-points): 38 s on 4 vCPUs (Intel Xeon).", "r²SCAN+rVV10 single point (7 atoms, 196 k-points): 23 s on 4 vCPUs (Intel Xeon).", "Together these used 4.1 vCPU-minutes."]}}